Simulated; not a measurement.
{"formula": "Ni3Sb2Se2", "space_group": "C2/m", "property": "optical response and colour of a metal", "method": {"name": "r²SCAN", "program": "dft", "known_error": "In our tests on 21 metals, its reflectance near 633 nm missed the measured one by 4 percentage points in the median, but by 19 to 28 in copper, TiN and AuAl₂, and in an earlier test by 38 in VN."}, "notes": ["The spectrum is that of independent particles, without local fields or spin–orbit coupling. The free electrons' damping isn't calculated, but taken as 0.1 eV. The transitions between bands are smeared by 0.1 eV, and their lifetimes, which would smooth peaks and dips, are left out.", "A reflectance is a flat surface's at normal incidence, and the colour is that of its mirror reflection in daylight. They and ε are means over polarisations. The film is free-standing and has that mean ε, and the sunlight is AM1.5G. The sphere is far smaller than the wavelength, and a value for a range is a mean over photon energy.", "The lowest plasmon is taken as the first energy at which ε₁ rises through zero with an ε₂ under 2, or under 5 if that zero is sharp. The strongest peak of energy loss can lie far higher. Over 8 eV ε₁ often grazes zero, so the plasmon can be many eV wide, and another zero could have counted. Its energy hasn't been tested against measurement."], "caution": "The crystal's structure or ground state is in some doubt; see the notes after the results.", "values": {"unscreened_plasma_energy_of_free_electrons_eV": 4.07, "least_unscreened_plasma_energy_over_polarisations_eV": 3.25, "polarisation_of_plasmon_and_onset": "in the direction in which the crystal conducts best", "lowest_plasmon_eV": 18.8, "interband_onset_eV": null, "reflectance_percent": {"450 nm": 50, "550 nm": 57, "633 nm": 60, "650 nm": 61}, "permittivity_at_633_nm": {"ε1": -6.0, "ε2": 21}, "interband_ε2": {"0.5 eV": 75, "0.75 eV": 54, "1 eV": 42, "1.25 eV": 30, "1.5 eV": 26, "2 eV": 20, "3 eV": 12, "5 eV": 7.0}, "plasmonic_quality_−ε1/ε2_at_633_nm": 0.29, "colour_CIELAB": {"L*": 81, "a*": 0, "b*": 7, "C*": 7}, "sunlight_absorbed_by_an_opaque_piece_percent": 38, "daylight_through_a_10_nm_film_percent": 25, "width_of_hyperbolic_range_eV": 0.0, "absorption_of_a_small_sphere_in_water_um2_per_um3": {"400 to 700 nm": 18, "700 to 1350 nm": 4.8}, "mean_interband_ε2_from_800_to_2500_nm": 43}, "structure": {"cell": {"a": 11.918, "b": 3.844, "c": 6.373, "beta": 120.89}, "sites": [["Ni", "2a", 0, 0, 0], ["Ni", "4i", 0.261, 0, 0.2288], ["Sb", "4i", 0.3647, 0, 0.6975], ["Se", "4i", 0.1219, 0, 0.7896]], "relaxed_in": "r²SCAN", "starting_structure": "a calculated one from the Alexandria database"}, "ground_state": {"method": "r²SCAN", "program": "dft", "energy_above_hull_meV_per_atom": 46, "magnetic_order": "none"}, "notes_on_the_results": {"notes": ["The free electrons' plasma energy is 4.07 eV (4.5 along b, 4.3 nearly perpendicular to the ab plane and 3.2 at 7° from a). The plasmon is given for light polarised in the direction in which the crystal conducts best. That polarisation's ε₁ first rises through zero at 8.04 eV, but with an ε₂ of 3.7 that is too damped to count as a plasmon. With such a loss a zero counts only if its width is under a fifth of its energy, and this one's width is 3.99 eV. The lowest zero that is sharp, or has little loss, is the plasmon at 18.80 eV.", "For light polarised in the direction in which the crystal conducts best, the ε₂ of the transitions between bands is already over 1 at 0.3 eV, the lowest energy that is looked at, so no onset is given. A clear window, in which it stays under 1 just above the plasmon, is looked for only where the plasmon lies under 5 eV.", "At 633 nm, depending on the polarisation, the reflectance runs from 59 to 61%, a contrast of 3 points by the unrounded values.", "The absorption of a small sphere of it in water has no strong, clear peak between 0.5 and 5 eV, but rises to 71 μm² per μm³ by 5 eV. The sphere's plasmon needs ε₁ near −3.5 and a small ε₂.", "From 2.79 eV to 3.85 eV, ε₁ is negative for one polarisation and positive for another, and that is the widest of several such stretches. But to count as hyperbolic it has to be larger in size than ε₂ in both, and no such range is 0.05 eV wide. Within that stretch it comes nearest at 3.12 eV, where ε is −4.6 + 12i at 30° from c and 1.1 + 11i at 60° from a.", "The remaining notes are on the crystal's structure and ground state.", "Learned potentials relaxed some other structures of this formula and put them higher, and DFT didn't calculate them, so one may still be lower."]}, "run_times": {"this_property": ["r²SCAN single point with independent-particle optics (7 atoms, 560 k-points, 112 bands, k·p interpolation between the k-points): 2.1 min on 4 vCPUs (AMD EPYC)."]}}